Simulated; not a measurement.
{"formula": "Hg3MoSe2F6", "space_group": "P-1", "property": "Bader charges", "method": {"name": "r²SCAN+U (U = 2.7 eV on Mo), with Bader's analysis of the density", "program": "our DFT code", "known_error": "In our tests on over 100 crystals, our DFT code's and VASP's mean charges of an element differed by 0.01 e in the median, and by about 0.3 e at most, in perchlorates, where our DFT code's match a calculation with all the electrons."}, "notes": ["Sites are numbered by element in the order of the structure's list, and are given only where an element's atoms differ by 0.05 e or more.", "A Bader charge is not an oxidation state: in a salt it's usually smaller, and in an alloy it also counts how the atoms share the space.", "Our own script averages the atoms' charges, and gives any maximum of the density on a bond between two like atoms of a non-metal or metalloid to those atoms.", "The values leave out spin–orbit coupling.", "The remaining notes are on the crystal's structure and ground state.", "The gap in r²SCAN+U may be too narrow, but a U on Mo or W can also open a gap in a crystal that is really a metal.", "r²SCAN+U can choose the wrong magnetic order, or give one to a crystal that really has none.", "With a U, an order of the d orbitals can distort a crystal far more than it really does."], "caution": "The crystal's structure or ground state is in some doubt; see the notes after the results.", "values": {"mean_charges_e": {"Hg": 0.68, "Mo": 2.62, "Se": -0.13, "F": -0.73}, "charges_of_unlike_sites_e": {"Hg1": 0.65, "Hg2": 0.68, "Hg3": 0.7}, "mean_basin_volumes_Å3": {"Hg": 24.6, "Mo": 10.5, "Se": 26.9, "F": 14.8}}, "structure": {"cell": {"a": 4.856, "b": 7.139, "c": 7.594, "alpha": 117.8, "beta": 101.74, "gamma": 90.01}, "sites": [["Hg", "1a", 0, 0, 0], ["Hg", "1c", 0, 0.5, 0], ["Hg", "1f", 0.5, 0, 0.5], ["Mo", "1g", 0, 0.5, 0.5], ["Se", "2i", 0.3639, 0.8084, 0.1159], ["F", "2i", 0.2112, 0.3621, 0.6581], ["F", "2i", 0.2255, 0.777, 0.6578], ["F", "2i", 0.2341, 0.3994, 0.3008]], "relaxed_in": "r²SCAN+U (U = 2.7 eV on Mo)", "starting_structure": "a calculated one from the Alexandria database"}, "ground_state": {"method": "r²SCAN+U", "program": "our DFT code", "energy_above_hull_meV_per_atom": 0, "magnetic_order": "ferromagnetic", "kind_of_order_is_decided_in_this_method": false}, "notes_on_the_results": {"notes": ["The remaining notes are on the crystal's structure and ground state.", "The crystal's relaxation began in space group C2/m with 12 atoms in the primitive cell, and didn't keep that symmetry.", "The magnetic order is undecided, since the lowest states are too close to rank with confidence.", "The gap depends on the order: in r²SCAN+U and on the same k-points, another state, with opposed spins and no net moment, has a gap that is 0.09 eV wider."]}, "run_times": {"this_property": ["Our DFT code, r²SCAN+U single point with Bader charges (12 atoms, 200 k-points, spin-polarised): 76 s on 16 vCPUs (Intel Xeon)."]}}